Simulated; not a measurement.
{"step": "N(CH3)2* → CH3NCH2* + H*", "face": "CoSi₂(110)", "about": "Part of a network of reactions for the thermal atomic layer deposition of CoSi2 on itself. The slab was cut from the crystal at rev-vdW-DF2's lattice (a = 5.349 Å), and is 7.6 Å thick, with its lowest 60% of atoms held and Co and Si outermost. In rev-vdW-DF2 its surface energy is 16% above that of the lowest face that was tried, (111), at chemical potentials midway between those of the film's equilibria with its two neighbouring solids. In rev-vdW-DF2's tests of this slab with Cl, CO and an adatom, a finer k-mesh than the energies' moved an energy of adsorption by up to 0.03 eV (1.8%), a wider cell (where the site was the same) by 0.02 eV (1.3%), and more held layers by 0.03 eV (1.8%), where the percentages are of those energies' mean size.", "method": "Plane-wave PAW DFT in our DFT code. rev-vdW-DF2 made the structures and vibrations, from starts that learned potentials proposed, and r²SCAN+rVV10, optB88-vdW and RPBE are single points on those structures. optB88-vdW is close kin to rev-vdW-DF2, so their agreement shows little, and RPBE has no dispersion, so it binds large fragments too weakly. A star marks what is adsorbed. Each fragment is alone in its cell on a clean face, where a film that grows is crowded and rough. Energies are electronic, with no zero-point energy unless they say so. The slab is Co30Si60, with its lowest 54 atoms held, in a cell of 1.21 nm² by 25 Å, with a dipole correction. Its k-mesh is 2×2 shifted for structures and 3×3 shifted for energies, which are extrapolated from a Gaussian smearing of 0.2 eV. Each energy had a search for lower electronic states. rev-vdW-DF2's also tested for a magnet, and the other methods have spin only where it found one. Wavenumbers are with the slab held still, so by the reduced mass the stretch of a bond to one of its atoms is too low, by up to about half where that atom is much the lighter. Reactants and products are each at their lowest found, and apart, from runs that aren't among those timed here. Atoms count as bonded within 1.22 times the sum of their covalent radii plus 0.1 Å, and hollows of different stacking aren't told apart.", "search": "The learned potential PET-MAD began 18 scans and 40 guesses with the bonds half made, and refined the lowest, which it also tried at 24 other places. Another learned potential climbed from 32 copies of the lowest tops. DFT tried 2 of the lowest paths, and a lower one may exist. Moves between sites and conformers are taken to be faster than the step. One calculator jumped between all these structures, which is the likely cause of any warning on its trajectory's energy.", "known_errors": ["Against 15 barriers of small molecules on Ru, Rh, Ir and NiAl, derived from measurements (three are those of functionals that match molecular beams, one of them RPBE), the mean absolute error was 0.41 eV (46% of the mean size) in rev-vdW-DF2, 0.50 (55%) in r²SCAN+rVV10, 0.35 (39%) in optB88-vdW and 0.16 (18%) in RPBE. On average rev-vdW-DF2 put the 7 from the gas 0.56 eV (77%) too low, the 5 splittings on the surface 0.29 eV (31%) too low and the 3 recombinations 0.28 eV (22%) too high. In rev-vdW-DF2, 29 differences between them of over 0.2 eV (0.87 on average) were 58% off, and 86% had the right sign. So rev-vdW-DF2 missed our pass mark (0.2 eV and 25%, with differences under 50% off and 85% right in sign). RPBE met it. Trends between faces are barely tested. No measured case had a halogen, a precursor or a large ligand, or was on Mo or a silicide.", "A random 162 steps were searched again on PET-MAD alone, about three times as hard and from another seed. In rev-vdW-DF2 its top was over 0.1 eV lower (about 14% of a typical barrier) in 24, and that much higher in 11. Only 10 of the lower ones were converged saddles that lead to the products, and those were at most 0.5 eV lower.", "As a test of the program alone, VASP made r²SCAN+rVV10 single points on the same structures for 1099 steps of smaller fragments without spin. Its barriers differed from our DFT code's by a mean 0.004 eV (0.6% of their mean size), and by at most 0.03."], "outcome": "The top is a saddle that was converged on DFT's forces, with a negative curvature along its mode. DFT relaxations from its two sides gave the structures before and after it. Those could stop at 0.05 eV/Å, so either may be a shelf and no true minimum.", "top_above_the_reactants_eV": {"rev-vdW-DF2": 1.18, "r²SCAN+rVV10": 1.14, "optB88-vdW": 1.27, "RPBE": 1.19, "range": "0.13 eV, 11% of their mean size (0.13 eV without RPBE)"}, "reaction_energy_eV": {"rev-vdW-DF2": 0.29, "r²SCAN+rVV10": 0.25, "optB88-vdW": 0.23, "RPBE": 0.12, "range": "0.17 eV, 76% of their mean size (0.06 eV without RPBE)", "signs": "agree"}, "rates": {"about": "By transition-state theory, at kT/h over the highest in free energy of the top and the two sides, with no tunnelling, diffusion or count of equivalent paths. Where two fragments meet, a constant is per site, and is to be multiplied by both coverages. The adsorbate's atoms vibrate harmonically on a rigid slab, with imaginary modes and those under 50 cm⁻¹ raised to that, which understates the entropy of what is loosely bound.", "°C": [200, 300, 400], "forward": {"rev-vdW-DF2_zero_point_change_to_the_top_eV": -0.14, "rev-vdW-DF2_prefactor_over_the_top_at_300_°C_per_s": "2.8e+12", "log10_rate_constant_per_s": {"rev-vdW-DF2": [1.3, 3.3, 4.7], "r²SCAN+rVV10": [1.8, 3.7, 5.0], "optB88-vdW": [0.3, 2.5, 4.0], "RPBE": [1.3, 3.2, 4.6], "range": [1.5, 1.2, 1.0], "range_without_RPBE": [1.5, 1.2, 1.0]}}, "backward": {"rev-vdW-DF2_zero_point_change_to_the_top_eV": 0.0, "rev-vdW-DF2_prefactor_over_the_top_at_300_°C_per_s": "2.4e+12", "log10_rate_constant_per_s": {"rev-vdW-DF2": [2.8, 4.5, 5.7], "r²SCAN+rVV10": [2.9, 4.5, 5.7], "optB88-vdW": [1.2, 3.2, 4.6], "RPBE": [0.9, 2.9, 4.4], "range": [2.0, 1.6, 1.3], "range_without_RPBE": [1.7, 1.3, 1.1]}}}, "in_rev-vdW-DF2": {"apart": {"N(CH3)2*": "N to 2 Si", "CH3NCH2*": "C to 1 Si; N to 1 Si", "H*": "H to 1 Co and 1 Si"}, "along_the_path": {"before": {"eV_against_the_top_on_the_structures_mesh": -0.91, "parting_C1–H2_Å": 1.1, "bonded": "N to 1 Co and 1 Si"}, "top": {"eV_against_the_top_on_the_structures_mesh": 0.0, "parting_C1–H2_Å": 1.58, "bonded": "C to 1 Co; H to 1 Co; N to 1 Co and 1 Si"}, "after": {"eV_against_the_top_on_the_structures_mesh": -0.22, "parting_C1–H2_Å": 2.27, "bonded": "C to 1 Co; H to 1 Co and 1 Si; N to 1 Co and 1 Si"}}, "at_the_top": {"bonds_to_the_slab_Å": {"C1–Co(s)": [2.03], "H2–Co(s)": [1.54], "N5–Si(s)": [1.87], "N5–Co(s)": [2.01]}, "own_bonds_Å": {"C1–H3": 1.1, "C1–H4": 1.1, "C1–N5": 1.41, "N5–C6": 1.48, "C6–H7": 1.1, "C6–H8": 1.1, "C6–H9": 1.1}, "bader_charge_e": -0.62, "bader_charges_e": {"C1": 0.26, "H2": -0.06, "H3": 0.06, "H4": 0.06, "N5": -1.32, "C6": 0.29, "H7": 0.04, "H8": 0.03, "H9": 0.03}, "work_function_eV": {"clean": 5.09, "with_it": 4.27}, "d_band_centre_of_the_bonded_atoms_when_clean_eV": -1.17, "largest_move_of_a_slab_atom_Å": 0.29, "wavenumbers_cm-1": "838i 148 167 203 250 280 351 453 488 545 859 926 1051 1089 1116 1178 1207 1391 1418 1427 1438 1823 2921 2962 2996 3011 3042", "structure_Å": "C1 0.00 0.00 2.16; H2 0.57 1.26 1.40; H3 0.92 -0.58 2.33; H4 -0.30 0.59 3.04; N5 -1.08 -0.67 1.56; C6 -2.35 -0.58 2.30; H7 -3.20 -0.80 1.64; H8 -2.33 -1.31 3.12; H9 -2.49 0.43 2.71; Co(s) -0.28 0.64 0.26; Si(s) -0.77 -1.75 0.06"}}, "run_times": ["a search for a fragment's poses with the learned potential PET-MAD (99 atoms): 474 s on 16 vCPUs (Intel Xeon).", "a search for a step's saddles with the learned potential PET-MAD (99 atoms): 1,261 s on 16 vCPUs (AMD EPYC).", "rev-vdW-DF2 search for a saddle and its ends in our DFT code, with the learned potential PET-MAD choosing the steps (99 atoms): 1,995 s on 16 vCPUs (Intel Xeon).", "rev-vdW-DF2 relaxation of a slab in our DFT code (90 atoms): 25 s on 16 vCPUs (AMD EPYC).", "rev-vdW-DF2 single point on a slab in our DFT code, with a search for lower electronic states, 3 runs (90 to 99 atoms): 59 to 592 s each on 16 vCPUs (AMD EPYC, Intel Xeon).", "r²SCAN+rVV10 single point on a slab in our DFT code, with a search for lower electronic states, 2 runs (90 to 99 atoms): 132 to 199 s each on 16 vCPUs (AMD EPYC, Intel Xeon).", "optB88-vdW single point on a slab in our DFT code, with a search for lower electronic states, 2 runs (90 to 99 atoms): 63 to 154 s each on 16 vCPUs (AMD EPYC, Intel Xeon).", "RPBE single point on a slab in our DFT code, with a search for lower electronic states, 2 runs (90 to 99 atoms): 38 to 78 s each on 16 vCPUs (AMD EPYC, Intel Xeon).", "searches for saddles and their ends with a learned potential, and not DFT (99 atoms): 25 s on one shared H100.", "rev-vdW-DF2 force constants of an adsorbate by finite differences in our DFT code, 2 runs (99 atoms): 492 to 558 s each on 16 vCPUs (Intel Xeon)."]}